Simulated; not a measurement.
{"formula": "Be4MnSe5", "space_group": "I-4", "property": "magnetocrystalline anisotropy and orbital moments", "method": {"name": "r²SCAN with spin–orbit coupling, in the projected form, by second variation", "program": "dft", "known_error": "On insulators with first-row d³ or high-spin d⁵ ions in our tests, it missed the measured anisotropy by up to 0.35 meV per magnetic atom. On eight of those in the DFT code, second variation missed by up to 0.13 meV, which was half of that crystal's measured value, and gave the wrong sign for one with a tiny anisotropy. r²SCAN has no unique form for spins that can tilt. On 60 random magnets with small cells, in the DFT code but with older PAW data and coarser k-meshes, the spin–orbit part in its multicollinear form, which we trust less, differed from the projected form's by a median of 21%, and had the other sign for 6. In the projected form, second variation came within 10% of self-consistent runs for 56 of the 58 of those that had both."}, "notes": ["These values belong to the calculated collinear order, which may well not be the real one, and another order would have others.", "The anisotropy is for 0 K, and includes the dipolar energy. We haven't tested the orbital moments against measurements.", "The remaining notes are on the crystal's structure and ground state.", "r²SCAN can choose the wrong magnetic order, or give one to a crystal that really has none."], "caution": "Some of these results are doubtful; see the notes after them.", "values": {"anisotropy_constant_MJ_per_m3": 0.0032, "anisotropy_energy_meV_per_magnetic_atom": 0.0037, "easy_axis": "[1 −0.97 −0.65]", "hard_axis": "[0.05 −0.22 1]", "direction_is_clear_of_the_known_error": false, "orbital_moments_μB": {"spins along [1 −0.97 −0.65]": {"Mn": 0.012}, "spins along [1 0.93 0.38]": {"Mn": 0.012}}}, "structure": {"cell": {"a": 8.366, "c": 5.327}, "sites": [["Be", "8g", 0.0993, 0.3055, 0.502], ["Mn", "2a", 0, 0, 0], ["Se", "2c", 0, 0.5, 0.25], ["Se", "8g", 0.1095, 0.7848, 0.7233]], "relaxed_in": "r²SCAN", "starting_structure": "a calculated one, made by putting other elements into a structure from the Materials Project or the Crystallography Open Database and relaxing it with the learned potential PET-OMat"}, "ground_state": {"method": "r²SCAN", "program": "dft", "energy_above_hull_meV_per_atom": 36, "magnetic_order": "antiferromagnetic"}, "notes_on_the_results": {"notes": ["In the calculated order, spins are opposed in all of the Mn–Mn pairs at 5.33 Å and in half at 6.49 Å. The real crystal's pattern can be another.", "Spin–orbit coupling is added to the collinear state by second variation. In r²SCAN the spin moments within atomic spheres are Mn ±4.26 μB. Without spin–orbit coupling, and on a rough k-mesh, the gap is about 2.6 eV.", "The easiest direction comes out as [1 −0.97 −0.65]. Spins along [1 0.93 0.38] cost 0.0037 meV per magnetic atom more, and along [0.05 −0.22 1], the hardest, 0.0410. The barrier between the first two is K = 0.0032 MJ/m³. K is less than semilocal functionals usually miss by in an insulator, so which direction is easier isn't settled. The order has less symmetry than the crystal, and this is for the domain whose spins are reversed by the shortest step along [1 1 −1] and kept by that along [111].", "In meV per magnetic atom, the energy along [1 0.93 0.38] less that along [1 −0.97 −0.65] is made of +0.0028 from spin–orbit coupling in second variation and +0.0009 from the dipolar fields between the atoms (without a sample's shape). Half the change in each element's spin–orbit energy is Be +0.0000, Mn +0.0000, Se +0.0028. That splits what two elements cause together equally between them, and would add up to the first part if second order were exact.", "Orbital moments are means over a site's atoms, projected on orthogonalised (Löwdin) atomic orbitals, in second variation, and positive where parallel to the atom's spin.", "The dipolar part is summed over the spin density of the run without spin–orbit coupling. It leaves out each atom's field on itself, taking an atom to be all the points that lie nearest to it.", "In its projected form, r²SCAN sees the spin density only along the direction that is being tested, so a tilt of the spins away from that direction has no exchange field.", "The finest k-mesh has 320 points, with a smearing of 0.05 eV. The directions are compared by their free energies at that smearing. The PAW data and the cutoff, of 528 eV, are the defaults of the DFT code.", "The remaining notes are on the crystal's structure and ground state.", "Without a U, the gap in r²SCAN of a compound with moments on an open d shell can be several times too narrow."]}, "run_times": {"this_property": ["r²SCAN single point (20 atoms, 40 k-points, spin-polarised): 31 s on 8 vCPUs (Intel Xeon).", "NumPy and SciPy, dipolar sum over the spin density: 10 s on 8 vCPUs (Intel Xeon).", "r²SCAN single point with force-theorem magnetic anisotropy, continued from the converged state, 2 runs (20 atoms, 40 k-points, spin-polarised): 2.0 min and 8.5 min (320-point k-mesh for the non-self-consistent bands) on 8 vCPUs (Intel Xeon).", "Together these used 90 vCPU-minutes."]}}